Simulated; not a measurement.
{"formula": "YSc2Cu2Ga2", "space_group": "R-3m", "property": "orbital make-up of the electronic states", "method": {"name": "r²SCAN, with Löwdin's projections of the states", "program": "our DFT code", "known_error": "In our tests on 61 crystals, our DFT code and VASP agreed within 0.05 eV on a centre and 1 point on a share nine times in ten, but another choice of orbitals often changes a share by 10 to 60% of itself, and typically moves a centre by 0.1 eV, or by 0.3 for an early metal's d and 0.7 for a metal's p."}, "notes": ["Our DFT code projects the states on free atoms' orbitals, made orthogonal by Löwdin's method, and our own script averages over energy, so counts and shares are approximate.", "A shell's centre is the mean energy of the middle 80% of its filled states, over all its element's atoms, and its marks are the means around their 10% and 90% points. Its count includes its share of the bonds, so a formally empty shell has one too.", "Energies are from the Fermi level, and states are counted down to −12 eV, or −17 for Y 4d, Sc 3d, Ga 4s and Ga 4p. A shell may have gaps between its marks, so its centre is a mean and needn't be a level. Weight in a distant band can pull a mark far out, and the centre too.", "Densities of states are of both spins, and are converged to about 5%, except beside narrow peaks and in dips. Those at the Fermi level are averaged over about 0.1 eV, so beside a steep edge they take in its tail.", "The rest of the states lies in shells that aren't named, such as most elements' outer s, or in no orbital, as between the atoms. Most metals' empty p shells aren't projected on, so their neighbours' counts and shares take in part of that weight.", "The d shells of Y and Sc are wide enough to take in part of the neighbours' states, so their weight in the filled states and at the Fermi level can be too high."], "structure": {"cell": {"a": 4.276, "c": 25.361}, "sites": [["Y", "3a", 0, 0, 0], ["Sc", "6c", 0, 0, 0.1286], ["Cu", "6c", 0, 0, 0.4113], ["Ga", "6c", 0, 0, 0.2542]], "relaxed_in": "r²SCAN", "starting_structure": "a calculated one from the Alexandria database"}, "values": {"filled_shells": {"Y 4d": {"electrons_per_atom": 1.9, "centre_eV": -2.28, "lower_mark_eV": -6.1, "upper_mark_eV": -0.5}, "Sc 3d": {"electrons_per_atom": 1.9, "centre_eV": -1.58, "lower_mark_eV": -4.8, "upper_mark_eV": -0.2}, "Cu 3d": {"electrons_per_atom": 9.7, "centre_eV": -3.28, "lower_mark_eV": -3.8, "upper_mark_eV": -2.6}, "Ga 4s": {"electrons_per_atom": 1.2, "centre_eV": -6.75, "lower_mark_eV": -8.0, "upper_mark_eV": -2.9}, "Ga 4p": {"electrons_per_atom": 3.0, "centre_eV": -2.15, "lower_mark_eV": -4.4, "upper_mark_eV": -0.5}}, "states_at_the_fermi_level_per_eV_per_atom": 0.3, "mean_states_per_eV_per_atom_in_ranges_from_the_fermi_level": {"−1.5 to 0 eV": 0.66, "−0.3 to 0 eV": 0.42, "0 to 0.3 eV": 0.24, "0 to 1.5 eV": 0.69}, "shares_at_the_fermi_level_percent": {"Sc 3d": 57, "Ga 4p": 15, "Y 4d": 11, "Cu 3d": 7, "Ga 4s": 1, "the rest": 9}, "states_at_the_fermi_level_per_eV_per_atom_of_its_element": {"Y 4d": 0.24, "Sc 3d": 0.6, "Cu 3d": 0.068, "Ga 4s": 0.007, "Ga 4p": 0.16}}, "ground_state": {"method": "r²SCAN", "program": "our DFT code", "energy_above_hull_meV_per_atom": 71, "magnetic_order": "none"}, "notes_on_the_results": {"notes": ["Within 1.5 eV of the Fermi level the density of states, per eV and atom and averaged over about 0.1 eV, is highest (1.23) at +0.90 eV. It stays above half of that from +0.63 to +1.43 eV. Within 1.5 eV of the Fermi level it is lowest (0.22) at +0.15 eV."]}, "run_times": {"this_property": ["Our DFT code, r²SCAN single point with density of states (7 atoms, 10×10×10 k-mesh, 18×18×18 k-mesh for the density of states): 29 s on 16 vCPUs (Intel Xeon)."]}}